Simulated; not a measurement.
{"formula": "Ba(O2)F", "space_group": "Cm", "property": "Bader charges", "method": {"name": "r²SCAN, with Bader's analysis of the density", "program": "our DFT code", "known_error": "In our tests on over 100 crystals, our DFT code's and VASP's mean charges of an element differed by 0.01 e in the median, and by about 0.3 e at most, in perchlorates, where our DFT code's match a calculation with all the electrons."}, "notes": ["Sites are numbered by element in the order of the structure's list, and are given only where an element's atoms differ by 0.05 e or more.", "A Bader charge is not an oxidation state: in a salt it's usually smaller, and in an alloy it also counts how the atoms share the space.", "Our own script averages the atoms' charges, and gives any maximum of the density on a bond between two like atoms of a non-metal or metalloid to those atoms.", "The remaining notes are on the crystal's structure and ground state.", "Where the moments lie on non-metals, the gap in r²SCAN can be far narrower than a hybrid functional's.", "r²SCAN can choose the wrong magnetic order, or give one to a crystal that really has none."], "caution": "The crystal's structure or ground state is in some doubt; see the notes after the results.", "values": {"mean_charges_e": {"Ba": 1.69, "O": -0.43, "F": -0.84}, "charges_of_unlike_sites_e": {"O1": -0.49, "O2": -0.36}, "mean_basin_volumes_Å3": {"Ba": 23.9, "O": 14.0, "F": 15.2}}, "structure": {"cell": {"a": 7.218, "b": 4.502, "c": 4.446, "beta": 111.68}, "sites": [["Ba", "2a", 0, 0, 0], ["O", "2a", 0.2473, 0, 0.6476], ["O", "2a", 0.377, 0, 0.4992], ["F", "2a", 0.6898, 0, 0.1521]], "relaxed_in": "r²SCAN", "starting_structure": "a calculated one from the Alexandria database"}, "ground_state": {"method": "r²SCAN", "program": "our DFT code", "energy_above_hull_meV_per_atom": 95, "magnetic_order": "ferromagnetic", "kind_of_order_is_decided_in_this_method": false}, "notes_on_the_results": {"notes": ["The remaining notes are on the crystal's structure and ground state.", "The crystal's relaxation began in space group R3m with 4 atoms in the primitive cell, and didn't keep that symmetry.", "The magnetic order is undecided, since the lowest states are too close to rank with confidence.", "The gap depends on the order: in r²SCAN and on the same k-points, another state, with opposed spins and no net moment, has a gap that is 0.18 eV wider."]}, "run_times": {"this_property": ["Our DFT code, r²SCAN single point with Bader charges (8 atoms, 2,048 k-points, spin-polarised): 2.5 min on 16 vCPUs (Intel Xeon)."]}}